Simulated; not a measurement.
{"formula": "Ti3NbS6", "space_group": "R-3", "property": "relaxed structure and formation energy", "method": {"name": "r²SCAN", "program": "dft", "known_error": "On compounds other than oxides and halides in our tests, it missed measured formation enthalpies by 0.06 eV per atom and volumes by 1.6% on average. Its competing phases and elements may have used any of our builds. Put on one zero, their energies agreed within 0.13 meV per atom in nine of ten, but about one magnetic run in fifty ended in another state."}, "notes": ["A learned potential took the relaxation's first steps, and DFT finished it. No distortion of lower symmetry was looked for, except any that an order of spins or orbitals brings, so the crystal may be unstable against one.", "The hull is built from a list of measured and predicted phases of these elements, in the same method. Most of those were relaxed by a learned potential and then loosely by DFT, which in a few left the potential's cell as it was.", "In our tests the cohesive energies of 22 transition metals missed by 0.4 eV per atom on average, and a compound carries its elements' errors in proportion.", "The states at the Fermi level are averaged over about 0.1 eV.", "A label such as Ti1 counts that element's sites, in the structure's order.", "The formation energy is relative to ω-Ti (lower in r²SCAN than its usual form), bcc Nb and orthorhombic S₈.", "Our list of phases has no other structure of this formula, so none was compared.", "r²SCAN can give a metal moments that are too large, or that the real one lacks, and can choose the wrong order."], "caution": "Some of these results are doubtful; see the notes after them.", "structure": {"cell": {"a": 5.984, "c": 17.544}, "sites": [["Ti", "3a", 0, 0, 0], ["Ti", "6c", 0, 0, 0.3336], ["Nb", "3b", 0, 0, 0.5], ["S", "18f", 0.0015, 0.3378, 0.5846]], "relaxed_in": "r²SCAN", "before_relaxation": {"source": "a calculated one from the Open Quantum Materials Database", "space_group": "R-3", "cell": {"a": 5.962, "c": 17.426}, "sites": [["Ti", "3a", 0, 0, 0], ["Ti", "6c", 0, 0, 0.3361], ["Nb", "3b", 0, 0, 0.5], ["S", "18f", 0.0004, 0.3409, 0.583]]}}, "values": {"formation_energy_eV_per_atom": -1.495, "energy_above_hull_meV_per_atom": 87, "cohesive_energy_eV_per_atom": 5.32, "band_gap_eV": 0.0, "states_at_fermi_level_per_eV_per_atom": 0.49, "unenhanced_sommerfeld_coefficient_mJ_per_K2_per_mol_of_atoms": 1.17, "density_g_per_cm3": 3.93, "volume_Å3_per_atom": 18.14, "magnetic_order": "antiferromagnetic", "kind_of_order_is_decided_in_this_method": false, "net_moment_μB_per_formula_unit": 0.0, "dimensions_of_bonding": 3, "is_polar": false, "nearest_neighbours_Å": {"Ti–S": 2.45, "Nb–S": 2.5}, "neighbours": {"Ti1": "6 S at 2.45 Å [TiS₆ octahedron]", "Ti2": "6 S (3 at 2.46 and 3 at 2.48 Å) and 1 Nb at 2.92 Å [TiS₆ octahedron]", "Nb": "6 S at 2.50 Å and 2 Ti at 2.92 Å [NbS₆ octahedron]", "S": "3 Ti (1 at 2.45, 1 at 2.46 and 1 at 2.48 Å) and 1 Nb at 2.50 Å"}, "shortest_distances_of_other_pairs_Å": {"Ti–Ti": 3.46}, "lowest_mixture_of_other_formulas": [{"formula": "Ti2S3", "space_group": "Cc", "share_of_atoms": 0.667, "formation_energy_eV_per_atom": -1.641, "structure_is_by_analogy": true}, {"formula": "TiNb3S6", "space_group": "P6_322", "share_of_atoms": 0.333, "formation_energy_eV_per_atom": -1.464, "structure_is_from": "the Materials Project"}], "energy_above_that_mixture_meV_per_atom": 87}, "notes_on_the_results": {"notes": ["Through its 6 S, Ti1 shares edges with 6 Ti, and corners with 6 Nb. Through its 6 S, Ti2 shares a face with 1 Nb, edges with 6 Ti, and corners with 3 Nb. Through its 6 S, Nb shares faces with 2 Ti, and corners with 12 Ti.", "The magnetic order is undecided, since the lowest states are too close to rank with confidence."]}, "run_times": {"relaxation_and_ground_state": ["The learned potential PET-MAD, first guess at the structure, which DFT may not use (10 atoms): 10 s on 4 vCPUs (AMD EPYC).", "r²SCAN single point, 7 runs (10 atoms): from 6 s (81 k-points, spin-polarised, light settings) to 17 s (448 k-points) on 4 vCPUs, summing to 84 s.", "r²SCAN single point, 12 runs (spin-polarised): from 5 s (10 atoms, 256 k-points, light settings) to 2.2 min (40 atoms, 196 k-points) on 16 vCPUs, summing to 5.7 min.", "r²SCAN relaxation, 4 runs: from 10 s (10 atoms, 245 k-points, 6 steps) to 84 s (40 atoms, 60 k-points, spin-polarised, 4 steps) on 16 vCPUs (AMD EPYC), summing to 3.0 min.", "r²SCAN single point with band energies (20 atoms, 392 k-points, bands at 142 k-points, spin-polarised): 60 s on 16 vCPUs (AMD EPYC).", "Together these used 2.7 vCPU-hours."]}}